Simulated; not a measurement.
{"formula": "Bi2Ge3S6", "space_group": "C2/m", "property": "relaxed structure and formation energy", "method": {"name": "r²SCAN", "program": "dft", "known_error": "On compounds other than oxides and halides in our tests, it missed measured formation enthalpies by 0.06 eV per atom and volumes by 1.6% on average. Its competing phases and elements may have used any of our builds. Put on one zero, their energies agreed within 0.13 meV per atom in nine of ten, but about one magnetic run in fifty ended in another state."}, "notes": ["The values with spin–orbit coupling rest on a further run, with no atom moved. All the others leave it out. In our tests on four compounds of Pb, formation energies lay 0.12 eV per atom below measured enthalpies on average without the coupling, and 0.03 below with it.", "The hull is built from a list of measured and predicted phases of these elements, in the same method. Most of those were relaxed by a learned potential and then loosely by DFT, which in a few left the potential's cell as it was.", "Without spin–orbit coupling, which lowers free atoms of Tl, Pb, Bi and Po, the cohesive energy is too high.", "A label such as Bi1 counts that element's sites, in the structure's order.", "Our list of phases has no other structure of this formula, so none was compared.", "Its two gaps alone don't show whether spin–orbit coupling has inverted the bands.", "Without spin–orbit coupling, the gap in r²SCAN of a compound of Pb, Bi or Po can be far wider than the real one, as it is in PbTe and Bi₂Te₃.", "With spin–orbit coupling a gap in r²SCAN is usually too narrow, unless the bands are inverted, so it needn't be nearer the real one than the gap without."], "caution": "Some of these results are doubtful; see the notes after them.", "values": {"formation_energy_eV_per_atom": -0.259, "energy_above_hull_meV_per_atom": 99, "cohesive_energy_eV_per_atom": 3.34, "band_gap_eV": 0.56, "gap_is_direct": true, "least_direct_gap_eV": 0.56, "density_g_per_cm3": 5.16, "volume_Å3_per_atom": 24.21, "magnetic_order": "none", "formation_energy_with_spin_orbit_eV_per_atom": -0.202, "band_gap_with_spin_orbit_eV": 0.13, "least_direct_gap_with_spin_orbit_eV": 0.13, "dimensions_of_bonding": 3, "is_polar": false, "nearest_neighbours_Å": {"Ge–S": 2.39, "Bi–S": 2.68}, "neighbours": {"Bi1 and Bi2": "6 S at 2.68 to 3.09 Å [BiS₆ octahedron, uneven bonds, angles 77 to 113°]", "Ge1": "6 S at 2.51 to 3.05 Å", "Ge2": "3 S (1 at 2.47 and 2 at 2.53 Å) [GeS₃ trigonal pyramid]", "Ge3": "5 S (1 at 2.39, 2 at 2.71 and 2 at 2.75 Å) [GeS₅ square pyramid]", "S1": "2 Ge at 2.72 Å and 4 Bi at 2.94 Å", "S2": "4 Ge at 2.75 Å and 2 Bi at 2.93 Å", "S3": "3 Ge (2 at 2.53 and 1 at 2.78 Å) and 1 Bi at 2.69 Å", "S4": "3 Ge (1 at 2.47 and 2 at 2.71 Å) and 2 Bi at 2.97 Å", "S5": "3 Bi (2 at 2.70 and 1 at 3.09 Å, the nearest two 92° apart) and 2 Ge at 3.05 Å", "S6": "1 Ge at 2.39 Å and 2 Bi at 2.71 Å", "S7": "2 Ge at 2.51 Å and 1 Bi at 2.68 Å"}, "shortest_distances_of_other_pairs_Å": {"Bi–Ge": 3.82, "Ge–Ge": 3.88, "Bi–Bi": 3.89}, "lowest_mixture_of_other_formulas": [{"formula": "Bi2S3", "space_group": "Pnma", "share_of_atoms": 0.455, "formation_energy_eV_per_atom": -0.427, "structure_is_from": "the Materials Project"}, {"formula": "GeS2", "space_group": "P2_1/c", "share_of_atoms": 0.409, "formation_energy_eV_per_atom": -0.402, "structure_is_from": "the Materials Project"}, {"formula": "Ge", "share_of_atoms": 0.136}], "energy_above_that_mixture_meV_per_atom": 99}, "structure": {"cell": {"a": 13.635, "b": 3.889, "c": 20.091, "beta": 91.48}, "sites": [["Bi", "4i", 0.1112, 0, 0.3773], ["Bi", "4i", 0.3577, 0, 0.0502], ["Ge", "4i", 0.0734, 0, 0.1273], ["Ge", "4i", 0.2113, 0, 0.7411], ["Ge", "4i", 0.3851, 0, 0.4411], ["S", "2a", 0, 0, 0], ["S", "2c", 0, 0, 0.5], ["S", "4i", 0.1702, 0, 0.2505], ["S", "4i", 0.2244, 0, 0.6186], ["S", "4i", 0.2635, 0, 0.9087], ["S", "4i", 0.4813, 0, 0.343], ["S", "4i", 0.4697, 0, 0.1617]], "relaxed_in": "r²SCAN", "before_relaxation": {"source": "a guess, made by putting other elements into another crystal's structure, and relaxing or resizing it with learned potentials", "space_group": "C2/m", "cell": {"a": 13.516, "b": 3.906, "c": 20.135, "beta": 91.03}, "sites": [["Bi", "4i", 0.1026, 0, 0.3739], ["Bi", "4i", 0.3599, 0, 0.0504], ["Ge", "4i", 0.0786, 0, 0.1283], ["Ge", "4i", 0.2084, 0, 0.7358], ["Ge", "4i", 0.3789, 0, 0.443], ["S", "2a", 0, 0, 0], ["S", "2c", 0, 0, 0.5], ["S", "4i", 0.1755, 0, 0.249], ["S", "4i", 0.2372, 0, 0.6139], ["S", "4i", 0.2657, 0, 0.9106], ["S", "4i", 0.4679, 0, 0.3425], ["S", "4i", 0.4719, 0, 0.1622]]}}, "notes_on_the_results": {"notes": ["A learned potential took the relaxation's first steps, and DFT finished it. Its relaxation looked for no distortion of lower symmetry, except any that an order of spins or orbitals brings. A separate calculation of its harmonic phonons, in the same method, gave an imaginary mode. That may mean that the crystal would distort at 0 K. These values are for the structure as given.", "With a gap as narrow as this crystal's, r²SCAN can put the wrong valley lowest, as it does in Ge.", "Through its 6 S, Bi1 shares edges with 2 Bi and 5 Ge, and corners with 1 Bi (Bi–S–Bi 180°) and 5 Ge. Through its 6 S, Bi2 shares edges with 5 Bi and 5 Ge, and corners with 2 Bi (Bi–S–Bi 180°) and 2 Ge. Through its 6 S, Ge1 shares edges with 5 Bi and 2 Ge, and corners with 3 Bi and 3 Ge (Ge–S–Ge 110 to 180°). Through its 3 S, Ge2 shares edges with 2 Bi, and corners with 6 Ge (Ge–S–Ge 100 to 113°). Through its 5 S, Ge3 shares edges with 3 Bi and 3 Ge, and corners with 4 Bi and 4 Ge (Ge–S–Ge 113 to 180°).", "The formation energy is relative to rhombohedral Bi, diamond Ge and orthorhombic S₈.", "No moments survive from a start with parallel spins.", "The band gap is direct, at the zone-boundary point k = (1, 0, 0). Here k is in the reciprocal axes of the conventional cell."]}, "run_times": {"relaxation_and_ground_state": ["The learned potential PET-MAD, first guess at the structure, which DFT may not use (22 atoms): 12 s on 4 vCPUs (AMD EPYC).", "r²SCAN single point (22 atoms, 24 k-points, spin-polarised): 9 s on 16 vCPUs (AMD EPYC).", "r²SCAN single point (22 atoms, 40 k-points): 18 s on 4 vCPUs (AMD EPYC).", "r²SCAN relaxation, 2 runs (22 atoms): 12 s (80 k-points, 2 steps) and 26 s (48 k-points, 11 steps) on 16 vCPUs (AMD EPYC).", "r²SCAN single point with band energies, 2 runs (22 atoms, 48 k-points): 10 s (bands at 10 k-points) and 20 s (bands at 77 k-points) on 16 vCPUs (AMD EPYC).", "r²SCAN+SOC single point with band energies, 2 runs (22 atoms, 40 k-points): 27 s (bands at 11 k-points) and 30 s (with a search for the band edges over many further k-points) on 16 vCPUs (AMD EPYC).", "Together these used 38 vCPU-minutes."]}}